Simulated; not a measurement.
{"molecule": "ZrCl4(OH2)", "what": "The cross section and rate for the ionisation of aquatetrachlorozirconium by electrons, with its polarisability, in the gas", "formula": "H2Cl4OZr", "ligands": {"OH2": "aqua"}, "about": "Each species is calculated as one molecule in vacuum, in its lowest form found. Molecules are chosen to fill series, and some have never been made.", "series": ["The ions of MCl4(OH2), in the gas", "The ions of Zr(OH2)X4, in the gas", "The ions of ZrCl4L (L neutral), in the gas"], "method": {"structure": "The lowest form found of the neutral, a singlet, from starts that the learned potential OrbMol-v2 proposed. It was relaxed in ωB97X-D3(BJ), in PySCF.", "cross_section": "The binary-encounter-Bethe (BEB) model of Kim and Rudd (Phys. Rev. A 50, 3954), a formula with no fitted constant, on the binding and kinetic energies of Hartree–Fock orbitals from PySCF 2.15.1. Those are in def2-TZVP. The level with the largest share (94%) of the orbital that ωB97X-D3(BJ)'s ion lacks is moved to ωB97M-V's vertical ionisation energy, as is any that lies above that, and the others keep Hartree–Fock's energies, which are often too deep. The rates depend strongly on those levels, so they're rougher than the peak. It's the total over all the ions that a collision gives, but leaves out excitation followed by autoionisation. Orbitals of like energies are listed together. Atoms beyond Ne have that basis uncontracted, and SBKJC core potentials, after Huo and Kim (Chem. Phys. Lett. 319, 576). Ionisation from those cores is left out.", "on_G₀W₀'s_levels": "The same sum, on ωB97X-D3(BJ)'s orbitals in that basis, with their binding energies from PySCF's G₀W₀ (density-fitted, by analytic continuation), and with no level moved. Each estimates a band of the photoelectron spectrum, without spin–orbit coupling, though beyond about 20 eV a real band often breaks up into satellites. Levels that DFT puts deeper than 40 eV only keep DFT's energies, and are marked so. A level's make-up is Löwdin's, in the free atoms' orbitals.", "dipole_and_polarisability": "ωB97M-V without its VV10 term, in PySCF, with all electrons in x2c-TZVPPall and diffuse functions. The polarisability is the electronic part alone, from the dipole in small static fields."}, "checks_against_measurements": ["On 1 measured peak cross section of a transition metal's compound, BEB on Hartree–Fock's levels is off by 0.30 Å² (2.0%), but that is too few to judge. BEB on G₀W₀'s levels is off by 9.7%.", "The rates, and the cross sections away from the peak, aren't checked.", "On 23 measured first photoelectron bands of transition metals' compounds (mostly closed shells), G₀W₀ is off by a mean of 0.25 eV (2.6%) and at most 0.7 eV, which passes the limit of 5% that was set beforehand. Their deeper levels aren't checked.", "On 16 measured polarisabilities (of hydrides, halides, three metallocenes and OsO4), ωB97M-V is off by a mean of 0.31 Å³ (3.6%), which passes the limit of 6% that was set beforehand, as do its trends. It had no case like this one, so this counts as unchecked."], "vertical_ionisation_energy_eV": {"ωB97M-V": 11.27, "PBE0-D3(BJ)": 10.85, "r²SCAN-D4": 10.56, "B2GP-PLYP-D3(BJ)": 11.23, "CCSD(T)": 11.32}, "Hartree–Fock_orbitals_[binding_eV,kinetic_eV,electrons]": [[12.3, 24.2, 4, "moved to the ionisation energy"], [12.7, 23.2, 2], [13.0, 24.2, 4], [13.3, 22.8, 2], [13.6, 22.4, 4], [14.0, 25.8, 4], [14.2, 25.9, 2], [14.6, 24.3, 2], [17.1, 58.4, 2], [19.3, 55.7, 2], [22.4, 49.1, 2], [29.1, 16.4, 6], [29.6, 14.8, 2], [39.5, 71.7, 2], [44.1, 40.6, 6], [71.5, 27.9, 2], [562.3, 794.3, 2]], "BEB_cross_section_Å²": {"12 eV": 0.166, "15 eV": 1.92, "20 eV": 6.35, "30 eV": 12.1, "50 eV": 16.8, "70 eV": 17.9, "100 eV": 17.4, "200 eV": 13.7, "500 eV": 8.01, "1000 eV": 4.85}, "its_peak": {"eV": 74, "Å²": 17.9}, "BEB_rate_coefficient_for_Maxwellian_electrons_m³_per_s": {"kT = 2 eV": {"value": 2.6e-16, "with_the_methods'_highest_and_lowest_ionisation_energies": [2.5e-16, 3.2e-16]}, "kT = 3 eV": {"value": 2.7e-15, "with_the_methods'_highest_and_lowest_ionisation_energies": [2.7e-15, 3.1e-15]}, "kT = 5 eV": {"value": 2.1e-14, "with_the_methods'_highest_and_lowest_ionisation_energies": [2.1e-14, 2.3e-14]}, "kT = 10 eV": {"value": 1.2e-13, "with_the_methods'_highest_and_lowest_ionisation_energies": [1.2e-13, 1.2e-13]}}, "on_G₀W₀'s_levels": {"G₀W₀_levels_[binding_eV,kinetic_eV,electrons,make-up]": [[11.5, 24.6, 4, "99% Cl 3p"], [11.8, 23.6, 2, "100% Cl 3p"], [12.0, 27.4, 2, "91% Cl 3p"], [12.3, 23.9, 4, "95% Cl 3p"], [12.7, 23.6, 4, "82% Cl 3p"], [13.0, 26.0, 4, "82% Cl 3p"], [13.1, 26.1, 2, "78% Cl 3p"], [13.4, 24.7, 2, "83% Cl 3p"], [15.1, 55.4, 2, "84% O 2p"], [17.4, 56.3, 2, "79% O 2p"], [21.1, 50.0, 2, "70% O 2p, 27% H 1s"], [24.4, 16.0, 8, "90% Cl 3s"], [34.6, 72.3, 2, "70% O 2s, 24% H 1s"], [38.8, 40.4, 6, "97% Zr 4p"], [62.9, 27.9, 2, "98% Zr 4s", "DFT's"], [525.5, 793.8, 2, "100% O 1s", "DFT's"]], "BEB_cross_section_Å²": {"12 eV": 0.136, "15 eV": 2.9, "20 eV": 7.88, "30 eV": 14.3, "50 eV": 19.4, "70 eV": 20.3, "100 eV": 19.6, "200 eV": 15.3, "500 eV": 8.86, "1000 eV": 5.34}, "its_peak": {"eV": 71, "Å²": 20.3}, "BEB_rate_coefficient_for_Maxwellian_electrons_m³_per_s": {"kT = 2 eV": 3.6e-16, "kT = 3 eV": 3.6e-15, "kT = 5 eV": 2.6e-14, "kT = 10 eV": 1.4e-13}, "agreement": "Its first level, at 11.45 eV, is 1% above ωB97M-V's vertical ionisation energy without its spin–orbit shift. Its peak is 14% above that on Hartree–Fock's levels, and its rate at kT = 3 eV is 33% above theirs."}, "in_ωB97M-V": {"dipole_moment_D": 4.57, "mean_polarisability_Å³": 15.7}, "atoms_in_ωB97X-D3(BJ)_Å": "Zr 0.000 0.000 0.000; Cl -0.106 1.613 -1.719; Cl -1.925 -0.917 1.013; Cl 0.640 1.407 1.735; Cl 1.824 -1.432 -0.131; O -0.929 -1.264 -1.780; H -1.737 -1.746 -1.568; H -1.055 -0.791 -2.611", "run_times": ["ωB97X-D3(BJ) relaxations of a neutral species, with its vibrations, and its single points in four functionals and with spin–orbit coupling, and its ions at that structure, its Hartree–Fock orbitals and its dipole in small fields, in PySCF (8 atoms): 1,030 s on 8 vCPUs (AMD EPYC).", "ωB97X-D3(BJ) single points of a neutral and its cation, with the neutral's Hartree–Fock orbitals and G0W0 levels, in PySCF (8 atoms): 122 s on 4 vCPUs (Intel Xeon)."]}